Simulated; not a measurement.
{"fragment": "HCl", "formula": "HCl", "covered_by": "N*, 6 in the cell, or 6.0 a nm²", "face": "Rh(111)", "about": "Part of a network of reactions for the thermal atomic layer deposition of Rh on itself. The slab was cut from the crystal at rev-vdW-DF2's lattice (a = 3.811 Å), and is 6.6 Å thick, with its lowest 50% of atoms held. In rev-vdW-DF2's tests of this slab with Cl, CO and an adatom, a finer k-mesh than the energies' moved an energy of adsorption by up to 0.01 eV (0.6%), a wider cell (where the site was the same) by 0.04 eV (2.1%), and more held layers by 0.06 eV (3.0%), where the percentages are of those energies' mean size. The clean slab has no moment in rev-vdW-DF2, but r²SCAN+rVV10 has a magnetic state that is 3 meV an atom lower, which isn't used.", "method": "Plane-wave PAW DFT in our DFT code. rev-vdW-DF2 made the structures and vibrations, from starts that learned potentials proposed, and r²SCAN+rVV10, optB88-vdW and RPBE are single points on those structures. optB88-vdW is close kin to rev-vdW-DF2, so their agreement shows little. RPBE has no dispersion, so it binds large fragments too weakly, to the slab and to each other. A star marks what is adsorbed. Energies are electronic, with no zero-point energy unless they say so. PET-MAD ran with D3 dispersion. The slab is Rh64, with its lowest 32 atoms held, in a cell of 1.01 nm² by 22.5 Å, with a dipole correction. Its k-mesh is 2×2 shifted for structures and 3×3 shifted for energies, which are extrapolated from a Gaussian smearing of 0.2 eV. Each energy had a search for lower electronic states. rev-vdW-DF2's also tested for a magnet, and the other methods have spin only where it found one. In a bond or a structure the slab's atoms are marked (s) and the layer's (l), and z is from the slab's highest atom under the layer alone. Atoms count as bonded within 1.22 times the sum of their covalent radii plus 0.1 Å, and hollows of different stacking aren't told apart. Wavenumbers are with the slab held still, so by the reduced mass the stretch of a bond to one of its atoms is too low, by up to about half where that atom is much the lighter. The layer is held still too, so the stretch of a heavy atom's bond to one of its light atoms can be several times too low. The layer's copies are spectators, and whatever the equation names is added to them. Every structure has that same count, which stay whole on the slab but are arranged anew, and its energy is taken against the layer alone, as its own search arranged it, which needn't be the lowest way. What is added can squeeze the spectators into the rest of a small cell, which can cost more than on a wide face at this coverage. Only a metal atom that is added, bare or in a complex, may bond to spectators, and not if one of its ligands is their like. Any other bond to one counts as another species, and so as another step. Whether such a layer would form, or last at a process's temperature, isn't tested here.", "the_layer_alone_in_rev-vdW-DF2": {"copies_by_their_bonds": {"N to 3 Rh": 6}}, "known_errors": ["Against 9 binding energies of H, O and small molecules on Ru, Rh and Ir, derived from measurements, the mean absolute error was 0.33 eV (29% of the mean size) in rev-vdW-DF2, 0.49 (43%) in r²SCAN+rVV10, 0.33 (29%) in optB88-vdW and 0.29 (25%) in RPBE. In rev-vdW-DF2, all of them were too strong. RPBE's error is mostly that of NH₃ and two alkanes, which it binds too weakly or not at all. In rev-vdW-DF2, 7 differences between them of over 0.2 eV (0.61 on average) were 25% off, and 100% had the right sign. So rev-vdW-DF2 missed our pass mark (0.2 eV and 25%, with differences under 50% off and 85% right in sign). Trends between faces are barely tested. No measured case had a halogen, a precursor or a large ligand, or was on Mo or a compound.", "That check is of clean faces. Among spectators only two values were checked, water's binding among O on Ru and CO's barrier to burning among O on Rh (with 0.44 of a layer, against the measured 0.5), and the mean absolute error was 0.18 eV (20% of the mean size) in rev-vdW-DF2, 0.33 (37%) in r²SCAN+rVV10, 0.18 (21%) in optB88-vdW and 0.27 (30%) in RPBE. These are too few for a pass.", "A lower arrangement may exist. A fragment that is no step's reactant has seldom had such a start.", "Of 161 random states and tops on covered faces, a search twice as long from another seed found one lower by over 0.1 eV for 29 (18%), by 1.12 eV at most, and only a higher one for 25. It found one for 1 of the 2 that had none.", "In 14 random cases with no spin in the narrower cells, VASP's r²SCAN+rVV10 gave the saddles' heights over their two ends within 0.008 eV of this program's on average (1.0% of their mean size), and 0.04 eV at worst."], "search": "The learned potential PET-MAD relaxed 56 starts, and then 32 changes to the lowest. Some were set aside, as it bonded to a spectator (9 starts); it broke up (1 start). Another learned potential relaxed the lowest again. DFT relaxed 5 of the proposed structures.", "reaction": "HCl(g) → HCl*", "its_energy_eV": {"covered": {"rev-vdW-DF2": -0.54, "r²SCAN+rVV10": -0.67, "optB88-vdW": -0.56, "RPBE": 0.03, "range": "0.70 eV, 156% of their mean size (0.13 eV without RPBE)", "signs": "too near zero to tell"}, "clean": {"rev-vdW-DF2": -0.33, "r²SCAN+rVV10": -0.44, "optB88-vdW": -0.34, "RPBE": 0.16}}, "rise_from_the_clean_face_eV": {"rev-vdW-DF2": -0.22, "r²SCAN+rVV10": -0.23, "optB88-vdW": -0.21, "RPBE": -0.13, "range": "0.10 eV, 51% of their mean size (0.02 eV without RPBE)", "signs": "agree"}, "in_rev-vdW-DF2": {"bonded": "Cl to 1 Rh", "bonded_on_the_clean_face": "Cl to 1 Rh", "bonds_to_the_slab_Å": {"Cl1–Rh(s)": [2.56]}, "own_bonds_Å": {"Cl1–H2": 1.32}, "bader_charge_e": 0.09, "bader_charges_e": {"Cl1": -0.25, "H2": 0.34}, "work_function_eV": {"the_layer_alone": 6.04, "with_it": 5.68}, "wavenumbers_cm-1": "70 80 127 365 546 2411", "to_the_nearest_spectators_Å": ["H2–N(l) 2.05", "Cl1–N(l) 3.47", "Cl1–N(l) 4.35"], "structure_Å": "Cl1 0.00 0.00 2.35; H2 -1.16 0.65 2.28; Rh(s) 0.22 -0.11 -0.19; N(l) -2.56 1.45 1.02; N(l) 0.26 3.14 0.89; N(l) -1.15 -3.90 0.83"}, "run_times": ["a search for a fragment's layers with the learned potential PET-MAD (84 atoms): 974 s on 16 vCPUs (AMD EPYC).", "anneals by molecular dynamics, and relaxations with a learned potential, and not DFT (70 atoms): 98 s on one shared H100.", "relaxations with a learned potential, and not DFT, 2 runs (70 to 72 atoms): 1 to 2 s each on one shared H100.", "rev-vdW-DF2 relaxation of a slab in our DFT code, 10 runs (70 to 72 atoms): 39 to 246 s each on 16 vCPUs (AMD EPYC, Intel Xeon).", "rev-vdW-DF2 single point on a slab in our DFT code, with a search for lower electronic states, 3 runs (70 to 72 atoms): 51 to 310 s each on 16 vCPUs (AMD EPYC, Intel Xeon).", "a search for a fragment's poses with the learned potential PET-MAD (66 atoms): 140 s on 16 vCPUs (AMD EPYC).", "a search for a fragment's poses among spectators with the learned potential PET-MAD (72 atoms): 197 s on 16 vCPUs (Intel Xeon).", "r²SCAN+rVV10 single point on a slab in our DFT code, with a search for lower electronic states, 2 runs (70 to 72 atoms): 184 to 325 s each on 16 vCPUs (AMD EPYC, Intel Xeon).", "optB88-vdW single point on a slab in our DFT code, with a search for lower electronic states, 2 runs (70 to 72 atoms): 51 to 80 s each on 16 vCPUs (AMD EPYC, Intel Xeon).", "RPBE single point on a slab in our DFT code, with a search for lower electronic states, 2 runs (70 to 72 atoms): 36 to 46 s each on 16 vCPUs (AMD EPYC, Intel Xeon).", "rev-vdW-DF2 force constants of an adsorbate by finite differences in our DFT code (72 atoms): 127 s on 16 vCPUs (AMD EPYC)."]}